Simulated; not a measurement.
{"material": "amorphous SiO₂/largely crystalline HfO₂ with an oxide layer of 50% La and 50% Th", "family": "dipole layers between amorphous silica and largely crystalline hafnia", "design": {"dopant": "Th", "codopant": "La", "share": 50}, "added_cations_1e14_per_cm2": {"La": 3.63, "Th": 3.63}, "method": "Learned potentials made this structure. NEP89 quenched the two films, and PET-MAD relaxed them, and then, with every mass set to 25 u, melted the middle of the stack at 5000 K, held it at 3200 K for 4.5 ps, cooled it to 1400 K in 9 ps and then to 100 K, and relaxed it. r²SCAN at 500 eV (PAW, Γ point, dipole correction) then relaxed it for up to 12 steps, towards 0.12 eV/Å. Atoms tagged 0 stayed where the potentials put them, and those tagged 2 moved as one body. The undoped stacks' and crystalline oxides' values were calculated beforehand in the DFT code, with the same PAW files. A threshold shift is the vacuum step of a blank, which is the same stack with a layer of HfO₂, less this stack's.", "check_against_measurements": "This method missed its check: for six elements, differences between mean shifts were 0.32 V off, where 0.25 was allowed and predicting no change gives 0.44. That supports a large change's direction, and not its size. The other quantities are unchecked. No measured shift was compared for Th.", "limits": "There is no silicon channel, gate metal or fixed charge, and the layer was put at the interface by hand. The potentials have no explicit long-range electrostatics. PET-MAD's energies favour large dipoles more than r²SCAN's do, so it probably exaggerates differences between layers. The slab's free faces can set its gap. The melt's height is fixed by an assumed volume for each oxide, which the added thickness mostly repeats.", "note": "This is one small glass. Its step scatters from glass to glass by 0.6 to 1.2 V, depending on the layer, so only the mean of many is a prediction. A state's shares are as the DFT code divides it among the atoms, and another division would give other shares.", "zero_of_the_shifts": "The blank only adds HfO₂ to HfO₂, which should shift nothing, yet its vacuum step lies 0.26 ± 0.05 V from that of the stack with no layer, for an unknown cause. So the zero of these shifts is unsure by about that much, and those from the blank were mostly more negative than the measured ones.", "threshold_shift_of_all_cells_V": {"mean": -0.472, "standard_error": 0.069, "cells": 128, "mean_from_the_stack_with_no_layer": -0.207}, "r2SCAN": {"vacuum_step_hafnia_less_silica_eV": -0.68, "slab_gap_eV": 4.034, "highest_filled_state_shares": {"O": 0.96, "Si": 0.0, "Hf": 0.04, "La": 0.0, "Th": 0.0}, "lowest_empty_state_shares": {"O": 0.5, "Si": 0.02, "Hf": 0.18, "La": 0.18, "Th": 0.11}, "threshold_shift_V": -1.247, "largest_force_left_eV_per_angstrom": 0.136, "dopants": {"La": {"effective_coordination_number": 5.77, "oxygen_bond_angstrom": 2.478, "share_of_its_oxygens_on_Si": 0.33, "share_of_its_oxygens_on_Hf": 0.71}, "Th": {"effective_coordination_number": 4.7, "oxygen_bond_angstrom": 2.293, "share_of_its_oxygens_on_Si": 0.59, "share_of_its_oxygens_on_Hf": 0.35}}, "Si_O_Si_bridges": 40, "oxygens_on_one_Si": 16, "O_O_bonds": 0}, "structure_from_the_learned_potentials": {"cell_angstrom": [10.5, 10.5, 30.0], "elements": "O O O O Si O O Si Si Si O O Si O O O O Si Si O O O O O Si Si O Si O O O O O Si Si Si O Si Si Si Si O O O O O O Si O O O O O O O O O O Si Si Si O O Si O O Si O O O Si O O O O O Hf O O Hf O O O O Hf O O O O O O O Hf O Hf O Hf O O Hf O O Hf Hf Hf Hf O Hf Hf O O Hf O O Hf O O O O O O Hf Hf O Hf O O O O O Hf Hf Hf O O Hf O Hf O O Hf O O O O O La Th O O Th O O O O O O O La O O Th O La La Th", "tags": "1011010000011000100100010110010101111111100011011001010111101110100100012111122221221221111122111222111211122112121221212111211212122222122112221111111111111111111111", "positions_angstrom": [[1.084, 3.177, 13.718], [8.428, 9.501, 7.543], [1.42, 2.482, 9.552], [8.911, 4.8, 14.534], [6.46, 1.243, 6.067], [9.057, 9.145, 12.065], [7.334, 5.438, 5.784], [0.918, 10.482, 6.581], [5.293, 10.36, 8.311], [8.407, 6.592, 6.242], [3.147, 2.494, 6.15], [6.171, 4.204, 13.795], [7.853, 8.165, 11.499], [2.041, 4.934, 6.12], [6.105, 4.55, 8.033], [6.341, 0.931, 7.659], [4.478, 7.562, 11.306], [0.314, 2.493, 8.394], [7.405, 8.448, 8.239], [1.591, 10.387, 10.297], [0.814, 1.424, 7.303], [8.409, 8.034, 5.412], [5.873, 8.886, 7.85], [2.48, 6.332, 10.369], [0.693, 5.272, 6.988], [5.024, 8.366, 12.576], [6.527, 8.962, 12.208], [3.574, 0.929, 6.195], [9.287, 2.164, 8.787], [5.351, 2.722, 9.74], [3.861, 0.274, 7.671], [3.327, 1.443, 14.19], [2.281, 0.068, 5.683], [0.581, 9.476, 9.361], [1.913, 1.814, 13.438], [1.715, 3.051, 17.057], [4.828, 5.218, 10.231], [1.002, 6.441, 9.801], [9.12, 1.15, 10.044], [6.993, 3.09, 12.958], [4.018, 10.475, 14.359], [7.872, 6.982, 7.734], [10.147, 10.115, 5.632], [5.003, 0.852, 5.397], [5.308, 0.174, 9.929], [0.554, 8.023, 10.064], [0.218, 3.897, 7.652], [6.021, 1.527, 10.579], [1.051, 0.424, 13.442], [9.927, 5.966, 6.217], [1.153, 6.205, 8.215], [8.024, 6.776, 12.332], [7.592, 0.254, 5.406], [4.022, 9.612, 12.947], [3.555, 4.084, 8.16], [7.602, 1.123, 10.482], [2.638, 4.04, 16.174], [2.378, 1.932, 11.85], [1.326, 1.436, 10.778], [6.264, 4.364, 6.402], [3.83, 6.06, 11.177], [9.662, 10.206, 9.576], [0.011, 5.509, 10.636], [4.898, 4.13, 9.074], [8.161, 0.335, 16.218], [6.743, 2.852, 5.952], [3.355, 4.049, 6.535], [2.578, 3.016, 18.474], [0.94, 9.397, 7.785], [4.732, 4.597, 5.846], [8.635, 9.6, 5.934], [7.595, 8.306, 9.884], [4.534, 9.509, 22.788], [5.558, 0.112, 14.847], [0.808, 7.439, 20.298], [5.745, 8.461, 19.691], [9.972, 3.412, 19.399], [7.302, 0.763, 24.548], [2.005, 9.508, 22.582], [0.762, 2.51, 24.17], [7.302, 7.766, 24.559], [0.141, 3.484, 17.396], [7.302, 4.258, 24.554], [4.859, 4.264, 24.596], [6.036, 0.374, 16.989], [4.859, 7.758, 24.599], [4.538, 2.512, 22.783], [8.689, 7.877, 20.976], [8.696, 0.494, 20.882], [3.426, 7.829, 21.007], [3.31, 4.335, 20.969], [1.574, 1.532, 16.524], [6.007, 2.51, 24.176], [9.781, 9.509, 22.791], [4.251, 9.557, 20.372], [4.164, 0.829, 17.434], [6.9, 1.969, 20.191], [4.86, 0.762, 24.599], [7.253, 6.018, 22.599], [6.006, 9.509, 24.18], [8.309, 7.543, 16.11], [5.831, 0.333, 20.875], [2.472, 10.355, 17.102], [0.757, 6.01, 24.172], [2.465, 2.595, 20.412], [9.762, 6.172, 20.567], [0.603, 1.884, 20.034], [3.419, 7.76, 23.068], [6.002, 6.011, 24.18], [8.904, 4.276, 20.959], [8.244, 2.758, 18.704], [8.666, 7.762, 23.081], [3.09, 0.727, 20.835], [7.252, 9.511, 22.595], [7.79, 6.661, 17.856], [4.536, 6.012, 22.78], [10.114, 4.264, 24.601], [8.1, 3.723, 11.974], [2.056, 7.763, 24.546], [5.395, 2.952, 19.614], [9.782, 6.014, 22.787], [2.451, 6.121, 20.333], [7.394, 9.453, 20.26], [6.344, 2.428, 16.632], [3.422, 4.261, 23.064], [3.297, 9.107, 18.597], [7.316, 5.036, 16.616], [2.009, 2.512, 22.582], [3.034, 9.569, 15.354], [2.056, 4.257, 24.539], [4.702, 7.487, 17.871], [3.424, 0.76, 23.065], [8.67, 4.262, 23.079], [10.115, 0.762, 24.599], [9.785, 2.514, 22.787], [0.761, 9.508, 24.172], [8.463, 8.586, 18.543], [8.672, 0.761, 23.076], [2.055, 0.758, 24.536], [5.872, 8.842, 16.995], [9.293, 9.294, 16.784], [2.006, 6.016, 22.586], [10.113, 7.758, 24.603], [7.258, 2.516, 22.593], [10.213, 1.58, 11.212], [0.854, 4.791, 20.15], [4.866, 4.083, 17.686], [10.029, 4.679, 12.658], [0.924, 6.72, 13.553], [3.276, 6.145, 18.586], [0.601, 8.806, 13.095], [6.037, 6.173, 18.584], [0.525, 9.716, 17.771], [9.215, 5.648, 18.732], [5.179, 7.379, 13.827], [9.836, 9.242, 14.802], [3.548, 5.329, 12.557], [7.867, 2.189, 14.048], [0.388, 9.784, 20.4], [6.007, 1.948, 12.171], [7.017, 0.421, 18.766], [8.373, 3.084, 16.244], [4.714, 6.249, 16.225], [7.795, 10.446, 13.848], [3.019, 5.744, 14.636], [6.996, 6.16, 14.553]]}, "structure_after_r2SCAN": {"cell_angstrom": [10.5, 10.5, 30.0], "elements": "O O O O Si O O Si Si Si O O Si O O O O Si Si O O O O O Si Si O Si O O O O O Si Si Si O Si Si Si Si O O O O O O Si O O O O O O O O O O Si Si Si O O Si O O Si O O O Si O O O O O Hf O O Hf O O O O Hf O O O O O O O Hf O Hf O Hf O O Hf O O Hf Hf Hf Hf O Hf Hf O O Hf O O Hf O O O O O O Hf Hf O Hf O O O O O Hf Hf Hf O O Hf O Hf O O Hf O O O O O La Th O O Th O O O O O O O La O O Th O La La Th", "tags": "1011010000011000100100010110010101111111100011011001010111101110100100012111122221221221111122111222111211122112121221212111211212122222122112221111111111111111111111", "positions_angstrom": [[0.89, 3.257, 13.603], [8.428, 9.501, 7.543], [1.414, 2.517, 9.558], [8.577, 4.823, 14.396], [6.46, 1.243, 6.067], [8.792, 9.12, 12.184], [7.334, 5.438, 5.784], [0.918, 10.482, 6.581], [5.293, 10.36, 8.311], [8.407, 6.592, 6.242], [3.147, 2.494, 6.15], [5.898, 3.861, 13.972], [7.616, 8.214, 11.477], [2.041, 4.934, 6.12], [6.105, 4.55, 8.033], [6.341, 0.931, 7.659], [4.217, 7.541, 11.324], [0.314, 2.493, 8.394], [7.405, 8.448, 8.239], [1.57, 10.43, 10.25], [0.814, 1.424, 7.303], [8.409, 8.034, 5.412], [5.873, 8.886, 7.85], [2.26, 6.024, 10.564], [0.693, 5.272, 6.988], [4.783, 8.452, 12.519], [6.247, 9.065, 12.004], [3.574, 0.929, 6.195], [9.287, 2.164, 8.787], [5.339, 2.734, 9.78], [3.861, 0.274, 7.671], [2.923, 1.377, 14.297], [2.281, 0.068, 5.683], [0.577, 9.469, 9.368], [1.601, 1.81, 13.419], [0.843, 2.738, 17.13], [4.733, 5.224, 10.232], [0.897, 6.395, 9.808], [9.076, 1.131, 10.023], [6.743, 2.86, 13.043], [3.509, 10.348, 14.354], [7.872, 6.982, 7.734], [10.147, 10.115, 5.632], [5.003, 0.852, 5.397], [5.248, 0.159, 9.911], [0.613, 8.014, 10.068], [0.218, 3.897, 7.652], [5.966, 1.48, 10.573], [0.659, 0.488, 13.389], [9.927, 5.966, 6.217], [1.153, 6.205, 8.215], [7.692, 6.761, 12.206], [7.592, 0.254, 5.406], [3.642, 9.594, 12.881], [3.555, 4.084, 8.16], [7.55, 1.124, 10.432], [1.761, 3.774, 16.315], [2.261, 1.891, 11.907], [1.267, 1.451, 10.762], [6.264, 4.364, 6.402], [3.716, 5.981, 11.248], [9.636, 10.166, 9.62], [-0.289, 5.554, 10.478], [4.898, 4.13, 9.074], [7.485, 0.089, 16.345], [6.743, 2.852, 5.952], [3.355, 4.049, 6.535], [1.738, 2.62, 18.512], [0.94, 9.397, 7.785], [4.732, 4.597, 5.846], [8.635, 9.6, 5.934], [7.556, 8.337, 9.862], [3.676, 9.182, 22.809], [5.014, -0.127, 14.942], [-0.124, 7.108, 20.315], [5.021, 8.087, 19.821], [9.16, 2.925, 19.582], [6.445, 0.436, 24.569], [1.147, 9.181, 22.603], [-0.095, 2.183, 24.191], [6.445, 7.439, 24.58], [-0.728, 3.103, 17.536], [6.444, 3.932, 24.575], [4.002, 3.937, 24.617], [5.36, 0.052, 17.038], [4.001, 7.431, 24.62], [3.68, 2.185, 22.804], [7.829, 7.611, 21.011], [7.837, 0.295, 20.929], [2.526, 7.501, 21.011], [2.368, 4.022, 21.002], [0.785, 1.258, 16.477], [5.15, 2.183, 24.198], [8.923, 9.182, 22.812], [3.49, 9.168, 20.407], [3.448, 0.499, 17.35], [5.972, 1.692, 20.266], [4.003, 0.435, 24.62], [6.396, 5.692, 22.62], [5.148, 9.182, 24.201], [7.69, 7.499, 16.037], [5.006, 0.028, 20.952], [1.746, 10.119, 17.015], [-0.1, 5.683, 24.194], [1.827, 2.188, 20.44], [8.747, 5.86, 20.466], [-0.091, 1.493, 20.135], [2.562, 7.433, 23.088], [5.144, 5.684, 24.201], [8.022, 3.948, 20.973], [7.366, 2.523, 18.795], [7.809, 7.435, 23.102], [2.314, 0.311, 20.894], [6.394, 9.184, 22.616], [6.724, 6.778, 17.717], [3.679, 5.685, 22.801], [9.257, 3.937, 24.622], [7.736, 3.6, 12.009], [1.198, 7.436, 24.567], [4.304, 2.51, 19.721], [8.925, 5.687, 22.808], [1.477, 5.794, 20.385], [6.608, 9.194, 20.329], [5.57, 2.174, 16.74], [2.565, 3.934, 23.086], [2.561, 8.852, 18.573], [6.559, 5.063, 16.42], [1.152, 2.186, 22.603], [2.352, 9.445, 15.174], [1.198, 3.93, 24.56], [3.675, 7.171, 17.821], [2.567, 0.433, 23.086], [7.813, 3.935, 23.1], [9.258, 0.435, 24.62], [8.927, 2.187, 22.808], [-0.097, 9.181, 24.193], [7.742, 8.52, 18.574], [7.815, 0.434, 23.098], [1.198, 0.431, 24.557], [5.245, 8.4, 17.178], [8.706, 9.108, 16.863], [1.149, 5.69, 22.607], [9.256, 7.431, 24.624], [6.4, 2.189, 22.614], [10.153, 1.629, 11.166], [-0.151, 4.529, 20.002], [3.891, 3.781, 17.798], [9.63, 4.704, 12.486], [0.486, 6.591, 13.413], [2.413, 5.779, 18.691], [0.328, 8.815, 13.278], [5.051, 5.842, 18.353], [-0.08, 9.468, 17.891], [8.055, 5.682, 18.688], [5.224, 7.696, 13.858], [9.497, 9.194, 14.949], [3.669, 5.371, 12.714], [7.608, 1.967, 14.144], [-0.365, 9.413, 20.431], [5.849, 1.712, 12.194], [6.144, 0.184, 18.852], [7.49, 3.027, 16.373], [3.384, 6.262, 16.127], [7.348, 10.226, 13.976], [2.228, 5.245, 14.494], [6.657, 6.004, 14.317]]}, "run_times": ["melt and quench of 2 cells with the learned potential PET-MAD, 64 runs (166 atoms): 2,621 to 6,286 s each on 4 vCPUs (AMD EPYC, Intel Xeon).", "r²SCAN relaxation, 128 runs (166 atoms): 142 to 2,035 s each on 16 vCPUs (AMD EPYC, Intel Xeon).", "HSE06 single point, 4 runs (166 atoms): 445 to 639 s each on 16 vCPUs (AMD EPYC)."]}